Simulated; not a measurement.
{"material": "amorphous Si₆₆Ba₂₀La₈Al₆ oxynitride with 17% N", "family": "silicate glasses and oxynitrides", "design": {"base": "Si", "second": "La", "second_percent": 8, "third": "Ba", "third_percent": 20, "fourth": "Al", "fourth_percent": 6, "nitrogen": 17}, "nominal_atomic_percent": {"Al": 2.31, "Ba": 7.71, "La": 3.08, "N": 10.45, "O": 51.01, "Si": 25.44}, "method": "One cell of this glass, which learned potentials quenched from the melt and DFT then relaxed. One cell's values scatter about the glass's. Springs kept the hot anions from pairing. So fast a quench leaves more disorder than a real glass has, and the composition may really crystallise or unmix. VASP then calculated the cells in r²SCAN+rVV10 at one k-point, without spin. A cell counts as relaxed if no force is over 0.15 eV/Å. A learned potential proposes how the ions follow a strain or a field, and directions in which it slides are pinned. That can leave one cell's modulus a fifth too high. The moduli are Voigt's averages, an upper bound. Neighbours are counted within 1.32 times the cation's usual distance to its three nearest anions, and their means are over the cations. The mean bond length averages each kind of bond's median. The formation energy is from the elements' crystals and molecules, whose runs had their own cutoff and k-meshes, with no correction. ε∞ and the Born charges are plain r²SCAN's. The spectrum is VASP's r²SCAN+U, with a U of 3 eV on La's 4f shell, in Dudarev's form. It is of independent electrons on a 2×2×2 mesh, with the empty bands raised by HSE06's shift from r²SCAN+U's levels. Tauc's line is fitted where α is 30,000 to 200,000 per cm, and no gap is given where it ends well below the cells' lowest transitions. The index is at 633 nm, from ε∞ in a finite field, with that spectrum's dispersion.", "check_against_measurements": {"summary": "Against measurements on dense films and bulk glasses of oxides and oxynitrides, this method's mean error, and its root-mean-square error in a change, were: density 1% low and 5% (45 cases); Young's modulus 18% low and 21% (29 cases); index 1% high and 3% (34 cases); dielectric constant κ 3% low and 37% (76 cases); Tauc gap 13% low and 23% (31 cases, and 1 with no value). Over amorphous materials of all sorts, they were 1% high and 2% for 50 bond lengths, and 1% high and 13% for 53 coordination numbers. No formation energy or thermal conductivity was compared. Those cases had no U on La, so the Tauc gap and the index with it haven't been compared with measurements.", "properties": {"density": {"bar": "met", "least_change_taken_as_resolved": "12%"}, "Young's modulus": {"bar": "missed, with an error in a change of 21% (23% among films), against a bar of 11% and 64% for predicting no change", "least_change_taken_as_resolved": "26%"}, "refractive index": {"bar": "missed, with an error in a change of 4.1% among films, against a bar of 3.5% and 19% for predicting no change", "least_change_taken_as_resolved": "7%"}, "dielectric constant κ": {"bar": "missed, with an error in a change of 37% (45% among films), against a bar of 15% and 90% for predicting no change", "least_change_taken_as_resolved": "45%"}, "Tauc gap": {"bar": "missed, with an error in a change of 23%, against a bar of 9% and 39% for predicting no change", "least_change_taken_as_resolved": "26%"}, "mean bond length": {"bar": "missed, with an error in a change of 2.7% among films, against a bar of 2% and 22% for predicting no change", "least_change_taken_as_resolved": "4%"}, "mean coordination number": {"bar": "missed, with an error in a change of 13% (15% among films), against a bar of 10% and 69% for predicting no change", "least_change_taken_as_resolved": "17%"}}}, "atoms_in_the_cell": {"Al": 3, "Ba": 7, "La": 3, "N": 10, "O": 51, "Si": 25}, "density_g_per_cm3": 3.612, "youngs_modulus_gpa": 82.515, "mean_coordination": 4.789, "mean_bond_length_angstrom": 2.086, "formation_energy_ev_per_atom": -2.812, "static_dielectric_constant": 8.702, "refractive_index": 1.699, "tauc_gap_ev": 5.42, "bulk_modulus_gpa": 59.975, "shear_modulus_gpa": 32.468, "electronic_dielectric_constant": 2.833, "hse06_gap_between_levels_at_gamma_ev": 4.53, "failures": [], "structure_from_the_learned_potential": {"cubic_cell_side_angstrom": 11.302, "positions_angstrom": {"Al": [[9.006, 1.812, 8.126], [8.397, 11.129, 4.574], [11.104, 0.931, 5.928]], "Ba": [[3.954, 8.328, 6.877], [8.896, 5.213, 1.125], [6.112, 4.76, 4.469], [0.839, 9.666, 4.695], [9.146, 9.797, 1.381], [2.083, 7.172, 10.575], [4.254, 11.069, 10.146]], "La": [[5.996, 7.799, 9.859], [5.661, 3.728, 8.366], [3.333, 1.451, 6.496]], "N": [[7.982, 7.136, 5.534], [1.952, 2.689, 2.694], [7.188, 1.342, 8.295], [3.615, 6.247, 4.608], [6.903, 7.199, 3.129], [1.321, 5.303, 3.077], [2.172, 6.114, 7.018], [1.363, 1.142, 5.039], [9.332, 11.299, 8.508], [2.839, 9.403, 0.786]], "O": [[0.283, 10.659, 9.865], [9.937, 2.316, 6.587], [3.318, 2.439, 8.782], [11.301, 6.398, 8.612], [4.969, 0.017, 7.482], [10.031, 11.171, 5.13], [5.904, 9.03, 4.946], [8.283, 3.702, 3.261], [5.594, 2.24, 6.37], [7.719, 7.66, 0.506], [4.408, 4.617, 6.624], [10.59, 7.302, 6.189], [10.413, 1.141, 0.18], [3.656, 10.433, 5.269], [4.108, 1.561, 1.481], [7.987, 0.476, 10.807], [0.245, 9.955, 1.836], [10.138, 6.618, 3.699], [6.195, 7.426, 7.592], [4.018, 8.66, 9.399], [6.813, 9.999, 9.437], [6.228, 2.238, 2.814], [8.409, 0.853, 3.101], [2.361, 3.9, 5.191], [9.464, 4.956, 5.699], [8.355, 2.53, 1.021], [6.171, 5.697, 1.114], [1.605, 4.497, 9.261], [2.456, 3.063, 11.256], [5.409, 11.023, 3.16], [1.333, 7.651, 3.334], [1.673, 0.447, 0.379], [10.798, 8.922, 8.2], [9.161, 2.669, 9.707], [3.282, 6.889, 1.87], [3.868, 1.596, 4.035], [4.099, 4.204, 1.498], [11.193, 3.464, 4.514], [0.864, 1.929, 9.619], [7.18, 0.196, 5.755], [0.428, 11.259, 7.291], [4.369, 5.875, 10.521], [5.31, 8.281, 1.043], [5.784, 3.683, 10.717], [2.283, 11.175, 2.818], [8.781, 7.119, 8.141], [7.272, 5.058, 7.329], [0.204, 4.177, 7.139], [8.263, 9.46, 3.951], [11.023, 6.704, 1.249], [3.953, 8.88, 3.259]], "Si": [[10.335, 7.439, 7.81], [0.202, 6.572, 2.747], [2.607, 6.482, 3.334], [1.374, 3.826, 3.871], [3.114, 5.262, 5.897], [9.539, 6.508, 5.202], [4.735, 9.928, 4.207], [7.509, 6.636, 7.147], [5.048, 4.83, 0.252], [1.71, 10.451, 1.44], [1.071, 5.316, 7.92], [7.888, 2.308, 2.629], [3.113, 2.91, 1.41], [7.245, 8.236, 4.359], [6.539, 7.262, 1.554], [10.813, 10.534, 8.42], [6.265, 0.846, 6.915], [10.517, 3.771, 5.951], [2.111, 3.006, 9.679], [4.962, 1.249, 2.862], [2.224, 1.267, 3.641], [0.465, 0.759, 10.67], [7.758, 11.253, 9.221], [8.965, 1.765, 11.034], [3.814, 8.453, 1.715]]}}, "structure_relaxed_by_dft": {"cubic_cell_side_angstrom": 11.274, "positions_angstrom": {"Al": [[8.989, 1.822, 8.111], [8.4, 11.075, 4.559], [11.089, 0.922, 5.919]], "Ba": [[3.92, 8.337, 6.852], [8.907, 5.215, 1.216], [6.111, 4.68, 4.516], [0.887, 9.644, 4.709], [9.108, 9.786, 1.343], [2.074, 7.123, 10.554], [4.237, 11.077, 10.145]], "La": [[5.963, 7.786, 9.838], [5.657, 3.693, 8.379], [3.352, 1.552, 6.464]], "N": [[7.954, 7.115, 5.515], [1.93, 2.673, 2.675], [7.165, 1.354, 8.267], [3.636, 6.207, 4.6], [6.901, 7.13, 3.113], [1.326, 5.295, 3.056], [2.162, 6.111, 6.998], [1.373, 1.172, 5.045], [9.302, 0.005, 8.497], [2.834, 9.391, 0.781]], "O": [[0.279, 10.63, 9.86], [9.913, 2.3, 6.565], [3.301, 2.428, 8.782], [11.248, 6.37, 8.58], [4.941, 0.077, 7.464], [10.033, 11.121, 5.116], [5.888, 8.994, 4.914], [8.282, 3.674, 3.317], [5.643, 2.25, 6.286], [7.714, 7.64, 0.487], [4.337, 4.51, 6.637], [10.561, 7.297, 6.163], [10.368, 1.143, 0.194], [3.66, 10.438, 5.247], [4.092, 1.553, 1.453], [7.937, 0.505, 10.789], [0.236, 9.92, 1.847], [10.124, 6.594, 3.677], [6.151, 7.414, 7.564], [3.993, 8.645, 9.381], [6.785, 9.978, 9.422], [6.222, 2.236, 2.791], [8.392, 0.832, 3.094], [2.332, 3.893, 5.169], [9.434, 4.948, 5.706], [8.344, 2.552, 1.043], [6.175, 5.675, 1.07], [1.587, 4.496, 9.241], [2.424, 3.09, 11.236], [5.394, 10.992, 3.115], [1.363, 7.64, 3.334], [1.658, 0.465, 0.403], [10.764, 8.903, 8.196], [9.138, 2.688, 9.683], [3.287, 6.861, 1.852], [3.867, 1.616, 4.006], [4.091, 4.195, 1.504], [11.142, 3.461, 4.476], [0.833, 1.936, 9.604], [7.186, 0.156, 5.746], [0.438, 11.233, 7.287], [4.379, 5.801, 10.45], [5.304, 8.265, 1.038], [5.771, 3.598, 10.717], [2.277, 11.14, 2.826], [8.741, 7.122, 8.116], [7.232, 5.054, 7.33], [0.219, 4.144, 7.105], [8.252, 9.418, 3.919], [11.03, 6.72, 1.228], [3.933, 8.848, 3.255]], "Si": [[10.298, 7.429, 7.784], [0.228, 6.578, 2.732], [2.628, 6.455, 3.324], [1.353, 3.815, 3.841], [3.096, 5.238, 5.887], [9.51, 6.492, 5.179], [4.726, 9.907, 4.183], [7.473, 6.633, 7.123], [5.049, 4.782, 0.251], [1.698, 10.424, 1.445], [1.057, 5.301, 7.892], [7.884, 2.295, 2.64], [3.094, 2.905, 1.407], [7.229, 8.2, 4.326], [6.533, 7.235, 1.538], [10.783, 10.518, 8.411], [6.268, 0.852, 6.876], [10.484, 3.754, 5.924], [2.083, 3.004, 9.663], [4.953, 1.253, 2.832], [2.219, 1.265, 3.635], [0.451, 0.762, 10.662], [7.726, 11.24, 9.202], [8.927, 1.789, 11.014], [3.801, 8.432, 1.707]]}}, "run_times": ["melt and quench on the learned potential PET-MAD-S 1.6 (with VASP's single points, to correct its pressure), 6 runs (99 to 101 atoms): 7,396 to 8,156 s each on 4 vCPUs (AMD EPYC).", "r²SCAN+rVV10 relaxation in VASP, 6 runs (99 to 101 atoms): 236 to 868 s each on 16 vCPUs (AMD EPYC, Intel Xeon).", "r²SCAN response to a field in VASP, 4 runs (99 to 101 atoms): 1,182 to 3,063 s each on 16 vCPUs (AMD EPYC, Intel Xeon).", "r²SCAN+rVV10 force constants in VASP, 4 runs (99 to 101 atoms): 620 to 757 s each on 16 vCPUs (AMD EPYC, Intel Xeon).", "r²SCAN+rVV10 elastic constants in VASP, 6 runs (99 to 101 atoms): 890 to 1,211 s each on 16 vCPUs (AMD EPYC, Intel Xeon).", "HSE06 levels in VASP, 4 runs (99 to 101 atoms): 187 to 277 s each on 16 vCPUs (AMD EPYC).", "r²SCAN+U levels in VASP, 4 runs (99 to 101 atoms): 130 to 294 s each on 4 vCPUs (AMD EPYC).", "r²SCAN+U optical spectrum in VASP, 4 runs (99 to 101 atoms): 585 to 961 s each on 16 vCPUs (AMD EPYC, Intel Xeon)."]}